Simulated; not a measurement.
{"material": "CaIr2Ge2", "space_group": "I4/mmm (139)", "method": "Plane-wave PAW DFT in our DFT code, on a perfect, fully ordered crystal, which may really be disordered, or stable only at another pressure or temperature. The main method, r²SCAN, relaxed it at 0 K within its space group, and searched its primitive cell for a lower electronic or magnetic state. Its Fermi surface is in r²SCAN, PBEsol, LAK (the meta-GGA of Lebeda, Aschebrock and Kümmel), HSE06 and r²SCAN with spin–orbit coupling, all from that structure and any moments, with no further search. Spin–orbit coupling is left out unless it's named. The interpolated bands were cut into sheets at a row of energies, for a thermal mean at 295 K, and Chambers's formula was summed over the electrons' semiclassical orbits on them, without magnetic breakdown. Except in any section on phonons, the scattering isn't calculated. Every state is assumed to have either the same mean free path λ or the same relaxation time, whose size then cancels from the weak-field Hall coefficient.", "definitions": "The Hall tensor R is that of E = (R B) × J, and is negative for electrons. Its mean is a third of its trace. The Hall density is 1/|eR|, from that mean, and counts the carriers only for a single round pocket. ρλ is the resistivity times an equal path, and its mean is that of the mean conductivity. The Hall mobility is the size of the mean R over the mean resistivity, so in an anisotropic metal it mixes directions. It's left out where the anisotropy is extreme, or puts it above the mobility for every choice of axes. The ballistic conductance is per area of the named plane. x lies along a, y in the plane of a and b, and z at right angles to both.", "tests": "Our tests, as shares of a Hall tensor's largest component (or of 0.5e-10 m³/C, if that is more), for assumed scattering: in the main method, finer meshes and sheets moved about 4,000 metals' tensors at 0 K by a median 0.3%, about one in 100 by over 10%, and the worst by 56%. Our own sum over the triangles stands in for the orbits where the usual sheets failed, where ρλ differs over tenfold between directions, or where the tensors at 0 and 295 K lie very far apart. In PBEsol, VASP with BoltzTraP2 repeated 131 cells of up to 8 atoms within a median 2.5% for equal paths and 5% for equal times, though a tenth were over about 20% off, and the worst 73%. The finer settings moved the mean transverse magnetoresistance at 100 T nm by a median 0.3% of itself and up to 20%, where it's over 0.001%. HSE06's k-mesh is twice as coarse as the others', and neither it nor the phonons' meshes were tested.", "lab_check": "Our Hall coefficients missed their lab check, which was fixed beforehand for equal paths. In 15 nonmagnetic compounds at room temperature, two of them silicides and none an aluminide, the main method's differed from the measured ones by a median 59%, with one sign wrong, and 5 of 14 elements' signs were wrong too. For equal times the compounds' differed by 57%, with no sign wrong. With the phonons' own scattering they differed by 39%, with no sign wrong, in the 14 that gave a value. Most of the measurements are of films or were read off figures, and three doubtful ones were left out. Other studies of three of our worst misses, which we looked for only afterwards, differ from those used by up to tenfold and lie nearer to ours, so these figures may overstate our errors up to twofold.", "series": ["Crystals in I4/mmm with 1 Ca, 2 Ge and 2 X in the primitive cell: Hall coefficients"], "doubts": ["Some of these results are doubtful; see the notes after them."], "with_the_phonons'_scattering": "Its phonons weren't calculated, so its stability is unchecked too.", "Hall_coefficient_at_295_K_for_assumed_scattering_1e-10_m3_C": {"r²SCAN": {"equal_mean_free_paths": {"field along a": 2.43, "field along c": -3.24, "mean": 0.538}, "equal_relaxation_times": {"field along a": 3.83, "field along c": -0.611, "mean": 2.35}}, "PBEsol": {"equal_mean_free_paths": {"field along a": 2.22, "field along c": -3.05, "mean": 0.461}, "equal_relaxation_times": {"field along a": 3.82, "field along c": -0.258, "mean": 2.46}}, "LAK": {"equal_mean_free_paths": {"field along a": 2.37, "field along c": -3.15, "mean": 0.535}, "equal_relaxation_times": {"field along a": 3.73, "field along c": -0.692, "mean": 2.26}}, "HSE06": {"equal_mean_free_paths": {"field along a": 2.34, "field along c": -3.27, "mean": 0.47}, "equal_relaxation_times": {"field along a": 3.59, "field along c": -1.15, "mean": 2.01}}, "r²SCAN with spin–orbit coupling": {"equal_mean_free_paths": {"field along a": 2.63, "field along c": -3.51, "mean": 0.584}, "equal_relaxation_times": {"field along a": 3.91, "field along c": -0.993, "mean": 2.27}}}, "its_mean_for_equal_paths": {"sign": "All 5 methods with a value have it positive, though they share that assumption.", "range_across_methods_1e-10_m3_C": 0.123, "as_percent_of_their_mean_size": 24.0}, "from_that_mean": {"r²SCAN": {"sign": "as of holes", "Hall_density_1e22_per_cm3": 11.6, "Hall_density_per_atom": 2.08, "Hall_mobility_for_each_nm_of_path_cm2_V_s": 0.282}, "PBEsol": {"sign": "as of holes", "Hall_density_1e22_per_cm3": 13.5, "Hall_density_per_atom": 2.43, "Hall_mobility_for_each_nm_of_path_cm2_V_s": 0.244}, "LAK": {"sign": "as of holes", "Hall_density_1e22_per_cm3": 11.7, "Hall_density_per_atom": 2.09, "Hall_mobility_for_each_nm_of_path_cm2_V_s": 0.28}, "HSE06": {"sign": "as of holes", "Hall_density_1e22_per_cm3": 13.3, "Hall_density_per_atom": 2.38, "Hall_mobility_for_each_nm_of_path_cm2_V_s": 0.246}, "r²SCAN with spin–orbit coupling": {"sign": "as of holes", "Hall_density_1e22_per_cm3": 10.7, "Hall_density_per_atom": 1.92, "Hall_mobility_for_each_nm_of_path_cm2_V_s": 0.298}}, "by_band_in_r²SCAN_for_equal_paths": {"about": "The bands near the Fermi level, upwards in energy, but for those with next to no part. Two that a screw axis sticks together on a face of the zone count as one.", "bands": [{"percent_of_the_conductivity": 52.5, "part_of_the_mean_Hall_coefficient_1e-10_m3_C": 2.91}, {"percent_of_the_conductivity": 47.5, "part_of_the_mean_Hall_coefficient_1e-10_m3_C": -2.37}]}, "magnetoresistance": {"about": "The rise of the resistivity in a field, in % and to no finer than 0.001, for equal paths. It depends only on the field times the path. A mean is over fields and currents along x, y and z. These values have no lab check.", "transverse_mean": {"r²SCAN": {"100 T nm": 0.45, "1000 T nm": 16.0}, "PBEsol": {"100 T nm": 0.49, "1000 T nm": 17.0}, "LAK": {"100 T nm": 0.46, "1000 T nm": 16.0}, "HSE06": {"100 T nm": 0.42, "1000 T nm": 15.0}, "r²SCAN with spin–orbit coupling": {"100 T nm": 0.39, "1000 T nm": 16.0}}, "longitudinal_mean": {"r²SCAN": {"100 T nm": 0.17, "1000 T nm": 7.5}, "PBEsol": {"100 T nm": 0.17, "1000 T nm": 7.9}, "LAK": {"100 T nm": 0.17, "1000 T nm": 7.5}, "HSE06": {"100 T nm": 0.16, "1000 T nm": 7.3}, "r²SCAN with spin–orbit coupling": {"100 T nm": 0.14, "1000 T nm": 7.3}}, "in_r²SCAN_at_100_T_nm": {"field along x": {"current along x": 0.17, "current along y": 0.38, "current along z": 0.72}, "field along y": {"current along x": 0.38, "current along y": 0.17, "current along z": 0.72}, "field along z": {"current along x": 0.26, "current along y": 0.26, "current along z": 0.16}}}, "Fermi_surface": {"r²SCAN": {"rho_lambda_1e-16_ohm_m2": {"along a": 23.0, "along c": 14.3, "mean": 19.1}, "mean_speed_1e5_m_s": 7.35, "ballistic_conductance_1e15_S_m2": {"(001)": 0.474, "(100)": 0.357, "(110)": 0.342, "(101)": 0.376, "(111)": 0.353}}, "PBEsol": {"rho_lambda_1e-16_ohm_m2": {"along a": 22.9, "along c": 13.9, "mean": 18.9}, "mean_speed_1e5_m_s": 6.89, "ballistic_conductance_1e15_S_m2": {"(001)": 0.485, "(100)": 0.36, "(110)": 0.346, "(101)": 0.378, "(111)": 0.357}}, "LAK": {"rho_lambda_1e-16_ohm_m2": {"along a": 22.9, "along c": 14.3, "mean": 19.1}, "mean_speed_1e5_m_s": 7.46, "ballistic_conductance_1e15_S_m2": {"(001)": 0.473, "(100)": 0.359, "(110)": 0.343, "(101)": 0.377, "(111)": 0.353}}, "HSE06": {"rho_lambda_1e-16_ohm_m2": {"along a": 23.2, "along c": 14.1, "mean": 19.1}, "mean_speed_1e5_m_s": 8.57, "ballistic_conductance_1e15_S_m2": {"(001)": 0.478, "(100)": 0.355, "(110)": 0.339, "(101)": 0.376, "(111)": 0.35}}, "r²SCAN with spin–orbit coupling": {"rho_lambda_1e-16_ohm_m2": {"along a": 23.2, "along c": 14.9, "mean": 19.6}, "mean_speed_1e5_m_s": 7.04, "ballistic_conductance_1e15_S_m2": {"(001)": 0.455, "(100)": 0.354, "(110)": 0.333, "(101)": 0.37, "(111)": 0.344}}}, "at_0_K": {"Hall_coefficient_1e-10_m3_C": {"r²SCAN": {"equal_mean_free_paths": {"field along a": 2.43, "field along c": -3.24, "mean": 0.542}, "equal_relaxation_times": {"field along a": 3.83, "field along c": -0.612, "mean": 2.35}}}, "largest_change_of_a_component_with_finer_meshes_and_sheets_in_r²SCAN": {"equal_mean_free_paths": {"1e-10_m3_C": 0.001, "percent_of_the_largest_component": 0.0}, "equal_relaxation_times": {"1e-10_m3_C": 0.007, "percent_of_the_largest_component": 0.2}}}, "copper_calculated_likewise": {"Hall_coefficient_at_295_K_1e-10_m3_C": {"with_the_phonons'_scattering": {"r²SCAN": -0.399, "PBEsol": -0.389, "RPBE": -0.477}, "equal_mean_free_paths": {"r²SCAN": -0.357, "PBEsol": -0.358, "LAK": -0.35, "HSE06": -0.375}, "equal_relaxation_times": {"r²SCAN": -0.452, "PBEsol": -0.453, "LAK": -0.444, "HSE06": -0.472}}, "transverse_magnetoresistance_at_100_T_nm_percent": {"r²SCAN": 0.027, "PBEsol": 0.027, "LAK": 0.027, "HSE06": 0.028}}, "structure_in_r²SCAN": {"conventional_cell": {"lengths_A": [4.16, 4.16, 10.359], "angles_deg": [90.0, 90.0, 90.0]}, "primitive_vectors_A": [[-2.08, 2.08, 5.1795], [2.08, -2.08, 5.1795], [2.08, 2.08, -5.1795]], "fractional_sites": [["Ca", 0.0, 0.0, 0.0], ["Ir", 0.75, 0.25, 0.5], ["Ir", 0.25, 0.75, 0.5], ["Ge", 0.375, 0.375, 0.0], ["Ge", 0.625, 0.625, 0.0]]}, "notes_on_the_results": {"doubts": ["In HSE06 the program warned of a possible lower state, with a gap or unpaired spins, though true metals can get that warning too. None was searched for.", "In r²SCAN its bands' parts of the mean Hall coefficient for equal paths nearly cancel, so unequal scattering could change even its sign."]}, "run_times": ["r²SCAN relaxation of the crystal, with a search for lower electronic states, in our DFT code (5 atoms): 276 s on 32 vCPUs (AMD EPYC).", "r²SCAN Fermi sheets at 295 K, with their orbits in a magnetic field, in our DFT code (5 atoms): 119 s on 16 vCPUs (Intel Xeon).", "r²SCAN Fermi sheets at 0 K, with their orbits in a magnetic field, in our DFT code, 2 runs (5 atoms): 23 to 193 s each on 16 vCPUs (AMD EPYC, Intel Xeon).", "PBEsol Fermi sheets at 295 K, with their orbits in a magnetic field, in our DFT code (5 atoms): 107 s on 16 vCPUs (Intel Xeon).", "LAK Fermi sheets at 295 K, with their orbits in a magnetic field, in our DFT code (5 atoms): 80 s on 16 vCPUs (Intel Xeon).", "HSE06 Fermi sheets at 295 K, with their orbits in a magnetic field, in our DFT code (5 atoms): 105 s on 16 vCPUs (AMD EPYC).", "r²SCAN with spin–orbit coupling Fermi sheets at 295 K, with their orbits in a magnetic field, in our DFT code (5 atoms): 91 s on 16 vCPUs (Intel Xeon)."]}